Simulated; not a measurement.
{"formula": "K2Ca4USi4O16", "space_group": "P-1", "property": "electric field gradients and quadrupole couplings", "method": {"name": "r²SCAN", "program": "dft", "known_error": "In our tests on 74 crystals, 83 quadrupole couplings of various elements lay typically 10% from the measured ones, and within 25% four times in five, though small ones can be far off."}, "notes": ["The gradients are for atoms at rest. Vzz is the tensor's principal value of largest size. A coupling is the size of eQVzz/h, for the isotope's tabulated quadrupole moment Q (Stone, IAEA, INDC(NDS)-0833, 2021). A site's number counts its element's sites in the structure's order. The gradients are calculated with harder PAW data than usual, which can change the gradients at elements other than U by about a tenth.", "Spin–orbit coupling is left out, which can move the gradients at and beside U. In our tests it moved some heavy elements' by next to nothing, and Bi's in Bi₂Se₃ by over half.", "The remaining notes are on the crystal's structure and ground state.", "Where empty 5f levels set the gap, that in r²SCAN can be far narrower than a hybrid functional's, and we haven't tested it against measurement.", "With spin–orbit coupling a gap in r²SCAN is usually too narrow, so it needn't be nearer the real one than the gap without."], "caution": "Some of these results are doubtful; see the notes after them.", "values": {"sites": {"K": {"Vzz_1e21_V_per_m2": -1.96, "asymmetry": 0.52, "isotope": "39K", "quadrupole_coupling_size_MHz": 2.86, "highest_NQR_line_MHz": 1.49}, "Ca1": {"Vzz_1e21_V_per_m2": -1.84, "asymmetry": 0.84, "isotope": "43Ca", "quadrupole_coupling_size_MHz": 1.81, "highest_NQR_line_MHz": 0.359}, "Ca2": {"Vzz_1e21_V_per_m2": 4.26, "asymmetry": 0.08, "isotope": "43Ca", "quadrupole_coupling_size_MHz": 4.21, "highest_NQR_line_MHz": 0.901}, "U": {"Vzz_1e21_V_per_m2": 78.9, "asymmetry": 0.76, "Vzz_axis": "towards a neighbouring O"}, "Si1": {"Vzz_1e21_V_per_m2": 2.82, "asymmetry": 0.2}, "Si2": {"Vzz_1e21_V_per_m2": 2.93, "asymmetry": 0.07}, "O1": {"Vzz_1e21_V_per_m2": 3.73, "asymmetry": 0.33, "isotope": "17O", "quadrupole_coupling_size_MHz": 2.31, "highest_NQR_line_MHz": 0.679}, "O2": {"Vzz_1e21_V_per_m2": 4.27, "asymmetry": 0.22, "isotope": "17O", "quadrupole_coupling_size_MHz": 2.64, "highest_NQR_line_MHz": 0.784}, "O3": {"Vzz_1e21_V_per_m2": 1.55, "asymmetry": 0.43, "isotope": "17O", "quadrupole_coupling_size_MHz": 0.957, "highest_NQR_line_MHz": 0.278}, "O4": {"Vzz_1e21_V_per_m2": 3.81, "asymmetry": 0.22, "isotope": "17O", "quadrupole_coupling_size_MHz": 2.36, "highest_NQR_line_MHz": 0.7}, "O5": {"Vzz_1e21_V_per_m2": 4.39, "asymmetry": 0.14, "isotope": "17O", "quadrupole_coupling_size_MHz": 2.72, "highest_NQR_line_MHz": 0.812}, "O6": {"Vzz_1e21_V_per_m2": 3.78, "asymmetry": 0.24, "isotope": "17O", "quadrupole_coupling_size_MHz": 2.34, "highest_NQR_line_MHz": 0.693}, "O7": {"Vzz_1e21_V_per_m2": 3.91, "asymmetry": 0.17, "isotope": "17O", "quadrupole_coupling_size_MHz": 2.42, "highest_NQR_line_MHz": 0.722}, "O8": {"Vzz_1e21_V_per_m2": 7.78, "asymmetry": 0.09, "isotope": "17O", "quadrupole_coupling_size_MHz": 4.81, "highest_NQR_line_MHz": 1.44}}}, "structure": {"cell": {"a": 6.644, "b": 6.693, "c": 9.689, "alpha": 98.32, "beta": 93.77, "gamma": 112.22}, "sites": [["K", "2i", 0.3287, 0.6811, 0.9578], ["Ca", "2i", 0.2257, 0.9676, 0.3878], ["Ca", "2i", 0.2592, 0.5148, 0.5725], ["U", "1a", 0, 0, 0], ["Si", "2i", 0.2445, 0.4787, 0.2648], ["Si", "2i", 0.3268, 0.0827, 0.7116], ["O", "2i", 0.0797, 0.5533, 0.3545], ["O", "2i", 0.1433, 0.3491, 0.1043], ["O", "2i", 0.1608, 0.9293, 0.1354], ["O", "2i", 0.1625, 0.155, 0.6202], ["O", "2i", 0.257, 0.0207, 0.8631], ["O", "2i", 0.3527, 0.3564, 0.3605], ["O", "2i", 0.3748, 0.8942, 0.6125], ["O", "2i", 0.439, 0.7046, 0.2384]], "relaxed_in": "r²SCAN", "starting_structure": "a measured one from the Crystallography Open Database"}, "ground_state": {"method": "r²SCAN", "program": "dft", "energy_above_hull_meV_per_atom": 3, "magnetic_order": "none"}, "notes_on_the_results": {"notes": ["Where the asymmetry is near 1, Vzz's sign and axis say little."]}, "run_times": {"this_property": ["r²SCAN single point with electric field gradients (27 atoms, 100 k-points, 800 eV cutoff): 53 s on 16 vCPUs (AMD EPYC)."]}}